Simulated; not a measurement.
{"fragment": "COOH", "formula": "CHO2", "face": "NiSi(010)", "about": "Part of a network of reactions for the thermal atomic layer deposition of NiSi on itself. The slab was cut from the crystal at rev-vdW-DF2's lattice (a = 5.156, b = 3.364, c = 5.600 Å), and is 6.7 Å thick, with its lowest 40% of atoms held and Ni and Si outermost. In rev-vdW-DF2 its surface energy is 16% above that of the lowest face that was tried, (111), at chemical potentials midway between those of the film's equilibria with its two neighbouring solids. In rev-vdW-DF2's tests of this slab with Cl, CO and an adatom, a finer k-mesh than the energies' moved an energy of adsorption by up to 0.01 eV (0.9%), a wider cell (where the site was the same) by 0.05 eV (3.9%), and more held layers by 0.03 eV (2.3%), where the percentages are of those energies' mean size. Large adsorbates in the wide cell also shift the top atoms sideways, by up to 0.5 Å, which those tests don't cover. ", "method": "Plane-wave PAW DFT. rev-vdW-DF2 made the structures and vibrations, from starts that learned potentials proposed, and r²SCAN+rVV10, optB88-vdW and RPBE are single points on those structures. optB88-vdW is close kin to rev-vdW-DF2, so their agreement shows little, and RPBE has no dispersion, so it binds large fragments too weakly. A star marks what is adsorbed. Each fragment is alone in its cell on a clean face, where a film that grows is crowded and rough. Energies are electronic, with no zero-point energy unless they say so. The slab is Ni40Si40, with its lowest 32 atoms held, in a cell of 1.16 nm² by 22.5 Å, with a dipole correction. Its k-mesh is 2×2 shifted for structures and 3×3 shifted for energies, which are extrapolated from a Gaussian smearing of 0.2 eV. Each energy had a search for lower electronic states. rev-vdW-DF2's also tested for a magnet, and the other methods have spin only where it found one. Free molecules and solids were relaxed in rev-vdW-DF2 too, in cells and meshes of their own, and each method has one cutoff for them and the slab. Atoms count as bonded within 1.22 times the sum of their covalent radii plus 0.1 Å, and hollows of different stacking aren't told apart. Wavenumbers are with the slab held still, so by the reduced mass the stretch of a bond to one of its atoms is too low, by up to about half where that atom is much the lighter.", "search": "The learned potential PET-MAD relaxed 112 starts, which were made by docking it at random sites. It then tried 64 changes to the lowest. Another learned potential relaxed 144 more starts. DFT relaxed 5 of the proposed structures.", "known_errors": ["Against 9 binding energies of H, O and small molecules on Ru, Rh and Ir, derived from measurements, the mean absolute error was 0.33 eV (29% of the mean size) in rev-vdW-DF2, 0.49 (43%) in r²SCAN+rVV10, 0.33 (29%) in optB88-vdW and 0.29 (25%) in RPBE. In rev-vdW-DF2, all of them were too strong. RPBE's error is mostly that of NH₃ and two alkanes, which it binds too weakly or not at all. In rev-vdW-DF2, 7 differences between them of over 0.2 eV (0.61 on average) were 25% off, and 100% had the right sign. So rev-vdW-DF2 missed our pass mark (0.2 eV and 25%, with differences under 50% off and 85% right in sign). Trends between faces are barely tested. No measured case had a halogen, a precursor or a large ligand, or was on Mo or a compound.", "A random 75 early fragments were searched again, about three times as hard and from another seed. In rev-vdW-DF2 that found a state over 0.1 eV lower (3% of a mean formation energy) in 6 of them, by at most 0.8 eV. The larger ones among them had had about 50 to 65 starts on PET-MAD, where later ones have 112."], "first_starts_that_became_something_else_on_PET-MAD": {"CO* + OH*": 18, "CO2* + H*": 3}, "formation_energy_eV": {"reaction": "2 H2O(g) + CH4(g) → COOH* + 3.5 H2(g)", "rev-vdW-DF2": 0.98, "r²SCAN+rVV10": 1.0, "optB88-vdW": 0.91, "RPBE": 1.85, "range": "0.94 eV, 79% of their mean size (0.09 eV without RPBE)", "signs": "agree"}, "in_rev-vdW-DF2": {"bonded": "O to 1 Si; C to 1 Ni", "bonds_to_the_slab_Å": {"O1–Si(s)": [1.76], "C2–Ni(s)": [1.9]}, "own_bonds_Å": {"O1–C2": 1.31, "C2–O3": 1.33, "O3–H4": 0.98}, "bader_charge_e": -0.72, "bader_charges_e": {"O1": -1.34, "C2": 1.12, "O3": -1.07, "H4": 0.58}, "work_function_eV": {"clean": 5.01, "with_it": 4.82}, "d_band_centre_of_the_bonded_atoms_when_clean_eV": -1.77, "largest_move_of_a_slab_atom_Å": 0.21, "poses_and_their_eV_above_it_on_the_structures_mesh": [["O to 1 Si; C to 1 Ni", 0.0], ["O to 1 Si; C to 1 Si", 0.02]], "structure_Å": "O1 0.00 0.00 1.48; C2 1.28 -0.26 1.54; O3 1.69 -0.21 2.80; H4 2.65 -0.39 2.80; Si(s) -0.92 0.17 -0.01; Ni(s) 2.45 -0.70 0.11"}, "run_times": ["a search for a fragment's poses with the learned potential PET-MAD (84 atoms): 520 s on 16 vCPUs (AMD EPYC).", "relaxations with a learned potential, and not DFT (84 atoms): 17 s on one shared H100.", "rev-vdW-DF2 relaxation of a slab, 6 runs (80 to 84 atoms): 40 to 117 s each on 16 vCPUs (AMD EPYC, Intel Xeon).", "rev-vdW-DF2 single point on a slab, with a search for lower electronic states, 4 runs (80 to 84 atoms): 25 to 288 s each on 16 vCPUs (AMD EPYC, Intel Xeon).", "r²SCAN+rVV10 single point on a slab, with a search for lower electronic states, 2 runs (80 to 84 atoms): 123 to 243 s each on 16 vCPUs (AMD EPYC, Intel Xeon).", "optB88-vdW single point on a slab, with a search for lower electronic states, 2 runs (80 to 84 atoms): 40 to 48 s each on 16 vCPUs (AMD EPYC, Intel Xeon).", "RPBE single point on a slab, with a search for lower electronic states, 2 runs (80 to 84 atoms): 28 to 32 s each on 16 vCPUs (AMD EPYC).", "rev-vdW-DF2 force constants of an adsorbate by finite differences in the DFT code (84 atoms): 301 s on 16 vCPUs (AMD EPYC)."]}